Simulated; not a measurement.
{"formula": "Na2Sc2PaS6", "space_group": "C2/m", "property": "magnetic ground state among collinear orders", "method": {"name": "r²SCAN", "program": "dft", "known_error": "On compounds of Ce, Yb and the actinides in our tests, it told rightly whether a magnet has a net moment or is an antiferromagnet in 29 of 41, and gave moments to 30 of 43 that have no magnetic order. Its competing phases and elements may have used any of our builds. Put on one zero, their energies agreed within 0.13 meV per atom in nine of ten, but about one magnetic run in fifty ended in another state."}, "notes": ["The moments are spins alone, and a site's is that within a sphere whose radius is about 0.4 of its atom's shortest bond.", "The values with spin–orbit coupling rest on a further run, with no atom moved and the spins started along c. All the others leave it out.", "Few compounds of Pa have been made, so a missing competing phase is likelier than usual.", "A partly filled 5f shell has several states in r²SCAN, and a calculation can end in one that is up to 0.1 eV per atom above the lowest, with another gap and another ranking of the magnetic orders.", "The moments on protactinium are the spins alone, without the orbital moment, which opposes the spin and is usually as large or larger. The real moments on protactinium, and their order, may be quite different, or they may vanish.", "r²SCAN puts the filled 5f levels of protactinium too high and the empty ones too low, so the real gap may be much wider than r²SCAN's.", "The ground state's two gaps alone don't show whether spin–orbit coupling has inverted the bands.", "With spin–orbit coupling a gap in r²SCAN is usually too narrow, unless the bands are inverted, so it needn't be nearer the real one than the gap without."], "caution": "Some of these results are doubtful; see the notes after them.", "values": {"magnetic_order": "ferromagnetic", "kind_of_order_is_decided_in_this_method": false, "net_moment_μB_per_formula_unit": 1.0, "magnetisation_T": 0.045, "site_moments_μB": {"Pa": 0.87}, "with_spin_orbit": {"sizes_of_spin_moments_μB": {"Pa": 0.78}, "net_spin_moment_μB_per_formula_unit": 0.93}, "without_it_on_the_same_k_points": {"sizes_of_spin_moments_μB": {"Pa": 0.87}, "net_spin_moment_μB_per_formula_unit": 1.0}, "list_of_orders": [{"order": "parallel spins", "energy_meV_per_magnetic_atom": 0}, {"order": "spins opposed in none of the Pa–Pa pairs at 6.64 Å, none at 6.67 Å and all at 7.03 Å", "energy_meV_per_magnetic_atom": 0.0}, {"order": "spins opposed in all of the Pa–Pa pairs at 6.64 Å, half at 6.67 Å and all at 7.03 Å", "energy_meV_per_magnetic_atom": 5.1}, {"order": "spins opposed in all of the Pa–Pa pairs at 6.64 Å, half at 6.67 Å and half at 7.03 Å", "energy_meV_per_magnetic_atom": 5.2}]}, "structure": {"cell": {"a": 6.64, "b": 11.58, "c": 7.026, "beta": 108.45}, "sites": [["Na", "4g", 0, 0.1663, 0], ["Sc", "4h", 0, 0.3336, 0.5], ["Pa", "2c", 0, 0, 0.5], ["S", "4i", 0.2722, 0, 0.2829], ["S", "8j", 0.242, 0.1742, 0.7161]], "relaxed_in": "r²SCAN", "starting_structure": "a calculated one from the Alexandria database"}, "ground_state": {"method": "r²SCAN", "program": "dft", "energy_above_hull_meV_per_atom": 29}, "notes_on_the_results": {"notes": ["By their coarse meshes of k-points, the list's energies can be several meV off.", "The magnetic order is undecided, since the lowest states are too close to rank with confidence. One of them has opposed spins and no net moment, and the values are for another.", "This is the lowest state found from eight collinear starts. The list's distances and energies, per Pa, are from rougher runs with fewer k-points, on the structure relaxed from parallel spins. With the full k-points, and relaxed only where that promised a gain, the best other state lies within 0.1 meV per Pa of it. The list leaves out further states, from +5.2 up."]}}